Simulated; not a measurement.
{"formula": "SnO", "space_group": "P4/nmm", "property": "point defect", "of": {"defect": "In on Sn's site"}, "method": {"name": "HSE06 supercell at one k-point, with the atoms relaxed from where r²SCAN+rVV10 left them after a search in PBEsol, and corrected for its size, with r²SCAN+rVV10's changes of energy in a larger supercell of 100 atoms", "program": "VASP 6.6.1, with our DFT code for the band gap and the permittivities, and pydefect 0.10.1 for the correction", "known_error": "Twenty donors' levels were 0.13 eV from measured ones on average, but the eight deeper than 0.1 eV were 0.3 off and the worst 1.2; those tests had no larger supercell, no relaxation in the hybrid and no host whose gap r²SCAN closes."}, "notes": ["Charges from +1 to −1 were calculated, in a supercell of 48 atoms whose images lie 9.7 Å apart. There, at one mean-value k-point, away from Γ, VASP relaxed six defect structures with PBEsol, and then, with r²SCAN+rVV10, the best at each charge that the defect held. A relaxation stops, often at its first step in the second functional, once it is predicted to gain under 4 meV more in the first or 8 meV in the second, and that gain is counted. One that runs out of steps may have up to 50 meV left. The size correction (after Kumagai and Oba) uses a static permittivity of 12 to 22 by axis, from our DFT code's perturbation theory with r²SCAN. That functional gives this crystal next to no gap, so the permittivity is a rough one, from a coarse k-mesh that avoids the points of high symmetry.", "A shallow level's depth isn't the hybrid's own, since the model takes its mass and permittivity from the study in r²SCAN.", "The values leave out spin–orbit coupling."], "caution": "Some of these results are doubtful; see the notes after them.", "values": {"host_band_gap_eV": 0.31, "stable_charges": [0, -1], "transition_levels": [{"charges": "0/-1", "above_valence_band_eV": 0.11, "below_conduction_band_eV": 0.2, "kind": "shallow acceptor"}]}, "structure": {"origin_choice": 2, "cell": {"a": 3.794, "c": 4.767}, "sites": [["Sn", "2c", 0.25, 0.25, 0.2403], ["O", "2a", 0.75, 0.25, 0]], "relaxed_in": "r²SCAN+rVV10", "starting_structure": "a measured one from the Crystallography Open Database"}, "ground_state": {"method": "r²SCAN+rVV10", "program": "our DFT code", "energy_above_hull_meV_per_atom": 39, "magnetic_order": "none"}, "notes_on_the_results": {"notes": ["VASP then relaxed the perfect cell and three of the defect's structures in HSE06, on the same lattice but without dispersion forces. The perfect cell's atoms moved by up to 0.01 Å, which gained 0.02 eV, and the defect's structures were given the same moves beforehand. The valence-band top is the perfect cell's highest level, moved by r²SCAN's step from its k-point to the true top. The gap of 0.31 eV is HSE06's by our DFT code on r²SCAN's structure, plus the 0.04 eV by which relaxing widened it at the cell's k-point.", "With r²SCAN+rVV10, VASP also relaxed the states that are stable or nearly so in a larger supercell, of 100 atoms whose images lie 12.3 Å apart, and corrected them likewise. That changed their energies by +0.22 eV at +1, +0.09 eV at 0 and −0.02 eV at −1. HSE06 wasn't run in that cell, and its energies at those charges are given the same changes.", "As the Fermi level rises through the gap, the defect's charge goes from 0 to −1. (0/−1) is shallow: no deeper state of its hole was found, and a hydrogen-like model with a calculated band mass of 2.6 free-electron masses binds it by roughly 0.11 eV. No positive state was found to be stable in the gap (though +1 misses by only 0.09 eV).", "Counting from the valence-band top, the study from r²SCAN+rVV10's energies, in HSE06's gap of 0.27 eV on r²SCAN's structure, has (0/−1) shallow, about 0.11 eV from the valence-band top by a hydrogen-like model.", "At a charge of −1, it has 4 O at 2.36 Å, where Sn had 4 O at 2.21 Å.", "The defect's own relaxation in HSE06 gained 0.01 eV at +1, 0.00 eV at 0 and 0.00 eV at −1.", "With so narrow a gap in r²SCAN the bands are far from parabolic, so the band mass is rough, and so is a shallow level's depth. Only the nearest neighbours are listed, so longer bonds may be left out.", "In r²SCAN+rVV10 the crystal's bands meet or nearly do, so its step to the valence-band top is rough.", "The remaining notes are on the crystal's structure and ground state.", "Only estimates put some other structures of this formula higher, so one may still be lower. They rest partly on a stored DFT result in our DFT code's r²SCAN+rVV10, and partly on structures that a learned potential relaxed, and DFT didn't.", "The ground state's bands, in r²SCAN+rVV10, touch or overlap only slightly, and that functional can close a real gap."]}, "run_times": {"this_property": ["Our DFT code, r²SCAN single point, 2 runs (4 atoms): 3 s (150 k-points) and 3 s (588 k-points) on 4 vCPUs (AMD EPYC).", "Our DFT code, r²SCAN single point with band energies, 3 runs (4 atoms): from 3 s (320 k-points, bands at 12 k-points) to 4 s (320 k-points, bands at 175 k-points) on 4 vCPUs (AMD EPYC), summing to 10 s.", "Our DFT code, r²SCAN single point with band energies (4 atoms, 320 k-points, bands at 899 k-points): 4 s on 16 vCPUs (AMD EPYC).", "Our DFT code, HSE06 single point with band energies (4 atoms, 216 k-points, bands at 1 k-point): 10 s on 16 vCPUs (AMD EPYC).", "Our DFT code, r²SCAN DFPT permittivity and Born charges with their ground state (4 atoms, 108 k-points): 29 s on 4 vCPUs (AMD EPYC).", "Our DFT code, r²SCAN DFPT Γ-point phonons with their ground state (4 atoms, 108 k-points): 23 s on 4 vCPUs (AMD EPYC).", "pydefect, finite-size charge corrections, 10 runs: 2 to 3 s each on 4 vCPUs (AMD EPYC), summing to 22 s.", "Its runs, timed or not, include those on the perfect crystal, and the semilocal search for the defect's structures."]}}